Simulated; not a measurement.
{"material": "PdTe₂ on 4H-SiC(0001)", "family": "contacts to silicon carbide", "design": {"semiconductor": "4H-SiC", "face": "(0001)", "contact": "PdTe2"}, "name": "PdTe₂ on 4H-SiC(0001)", "semiconductor": "4H-SiC", "semiconductor_face": "(0001)", "contact": "PdTe2", "contact_structure": "relaxed from COD 2004955", "contact_space_group": "P-3m1", "spin": "none, so any magnetic order is left out", "terminating_element": null, "segregated_element": null, "method": "Periodic cells of alternating semiconductor and contact, each with two interfaces and its own orientation of the contact, which takes the strain. The learned potential PET-MAD chose each cell's endings and arrangement. Our DFT code then relaxed all but the semiconductor's middle in r²SCAN (PAW, 480 eV). A barrier joins r²SCAN's Fermi level to the bulk's HSE06 band edges through the electrostatic potential in that middle, with spin–orbit coupling in the valence edge. It is the named face's, and the interface energy is the mean of that face's and the opposite one's. The interface energy is against the bulk semiconductor and the strained contact, whose strain energy is the learned potential's, at the chemical potentials given, which are in the middle of any range that is left free, and against the pure element for any added atoms. That with no reservoir has each cell at the potentials that favour it least, of those that the two crystals allow. A relaxation has settled once its forces are under 0.12 eV/Å and the next step promises under 0.03 eV, or once they are under 0.35 eV/Å and two steps have gained under 0.03 eV.", "check_against_measurements": {"summary": "This method failed its comparison with measurements on such contacts. Against 8 published barriers of cleanly laid or reacted contacts on bare 6H-SiC, it was 0.39 eV off (root mean square), and 0.18 eV too high on average. Seven more, on oxygen-covered 3C-SiC, were 0.71 eV too low. Over all 15, the difference between two contacts was 0.51 eV off, which is worse than the 0.41 eV of predicting none, and had the right sign in only 12 of 23 pairs that differ by 0.2 eV or more. Most compounds, and interface energies, are unchecked. The calculated gaps are 0.11 to 0.14 eV under the measured ones in Hara's thesis (Kyoto University). So these values are this method's, and aren't known to be a real contact's.", "properties": {}}, "notes": ["on this polar face the barrier is rough, as the potential's slope in the semiconductor's middle is followed in a straight line to the face", "every interface is clean and at 0 K; the search lets the outer 3 to 4 Å of each crystal mix, which for a reactive metal can take up most or all of the contact, as that may be only 11 Å thick", "the search is short and can miss the lowest arrangement, and the barriers have no image lowering or band bending", "the k-mesh is shifted to leave out the zone's centre, so states at a band's very edge aren't sampled; a negative barrier means that the Fermi level lies in the band, and its size is rough", "VASP supplied the band edges' small steps from the k-mesh to the true extrema, and the spin–orbit shift", "the search could add or remove outer atoms, so the element that meets the contact needn't be the one that usually ends this face"], "electron_barrier_eV": 1.18, "hole_barrier_eV": 1.96, "hse06_band_gap_eV": 3.14, "interface_energy_J_per_m2": 1.23, "interface_energy_with_no_reservoir_J_per_m2": 1.9, "values_are": "means over the cells", "cells_without_a_result": 0, "barrier_standard_error_eV": 0.19, "barrier_standard_error_is": "from the 0.27 eV by which such a contact's cells usually scatter", "chemical_potentials_against_the_elements_eV": {"Si": -0.36, "C": -0.36, "Pd": -0.51, "Te": -0.25}, "cells": [{"contact_face": "(0001)", "contact_strains_percent": [-0.0, -0.0], "area_angstrom2": 57.4, "formula": "C63Pd15Si70Te24", "electron_barrier_eV": 1.02, "hole_barrier_eV": 2.12, "interface_energy_J_per_m2": 1.08, "rough_electron_barrier_at_the_opposite_face_eV": 1.3, "k_mesh": [4, 4, 1], "largest_force_eV_per_angstrom": 0.107, "relaxation_settled": true, "thickest_mixed_layer_angstrom": 0.0, "contact_atoms": 39, "contact_atoms_over_3.6_angstrom_from_the_semiconductors": 24, "structure_from_the_learned_potential": {"lattice_angstrom": [[-1.538, 7.991, 0.0], [-6.152, -5.327, 0.0], [1.805, 5.766, 41.686]], "species": ["Te", "Te", "Te", "Te", "Pd", "Pd", "Pd", "Pd", "Si", "Si", "Si", "Si", "Si", "Si", "Si", "C", "C", "C", "C", "C", "C", "C", "Si", "Si", "Si", "Si", "Si", "Si", "Si", "C", "C", "C", "C", "C", "C", "C", "Si", "Si", "Si", "Si", "Si", "Si", "Si", "C", "C", "C", "C", "C", "C", "C", "Si", "Si", "Si", "Si", "Si", "Si", "Si", "C", "C", "C", "C", "C", "C", "C", "Si", "Si", "Si", "Si", "Si", "Si", "Si", "C", "C", "C", "C", "C", "C", "C", "Si", "Si", "Si", "Si", "Si", "Si", "Si", "C", "C", "C", "C", "C", "C", "C", "Si", "Si", "Si", "Si", "Si", "Si", "Si", "C", "C", "C", "C", "C", "C", "C", "Si", "Si", "Si", "Si", "Si", "Si", "Si", "C", "C", "C", "C", "C", "C", "C", "Si", "Si", "Si", "Si", "Si", "Si", "Si", "C", "C", "C", "C", "C", "C", "C", "Si", "Si", "Si", "Si", "Si", "Si", "Si", "Pd", "Pd", "Pd", "Te", "Te", "Te", "Te", "Te", "Te", "Te", "Te", "Pd", "Pd", "Pd", "Pd", "Te", "Te", "Te", "Te", "Te", "Te", "Te", "Te", "Pd", "Pd", "Pd", "Pd", "Te", "Te", "Te", "Te"], "cartesian_positions_angstrom": [[-5.394, -0.736, -15.289], [-2.825, 6.356, -15.282], [-2.564, 2.364, -15.287], [-6.169, 3.564, -15.051], [-1.54, 4.435, -13.754], [-1.164, 0.646, -13.708], [-4.591, 1.323, -13.706], [-3.476, -1.978, -13.708], [-3.075, -0.003, -12.424], [-1.014, 2.614, -12.337], [-3.382, 4.892, -12.338], [-6.377, 0.472, -12.335], [-4.803, -2.971, -12.122], [-4.79, 2.974, -12.125], [-7.33, 2.651, -12.124], [-3.078, -0.003, -10.51], [-1.503, 2.647, -10.462], [-3.108, 5.301, -10.463], [-6.158, 0.035, -10.46], [-4.61, -2.678, -10.291], [-4.627, 2.662, -10.292], [-7.683, 2.671, -10.292], [-1.54, 4.437, -9.842], [-1.551, -0.908, -9.826], [-4.625, -0.872, -9.824], [-3.056, 1.773, -9.825], [-6.158, -3.553, -9.691], [-4.612, 4.44, -9.692], [-6.151, 1.769, -9.691], [-1.539, 4.437, -7.929], [-1.553, -0.9, -7.916], [-4.614, -0.872, -7.913], [-3.06, 1.765, -7.914], [-4.608, 4.44, -7.831], [-6.157, -3.55, -7.831], [-6.154, 1.767, -7.83], [-6.152, -1.762, -7.254], [-1.552, 6.205, -7.253], [-3.063, 3.542, -7.253], [-3.083, -1.768, -7.244], [-1.542, 0.874, -7.244], [-4.602, 0.888, -7.243], [-6.152, 3.549, -7.21], [-1.54, 0.882, -5.351], [-3.068, 3.546, -5.357], [-6.151, -1.767, -5.358], [-1.546, 6.211, -5.357], [-3.08, -1.772, -5.351], [-4.608, 0.889, -5.351], [-6.152, 3.551, -5.333], [-6.154, -3.548, -4.725], [-1.538, 4.439, -4.724], [-4.614, -0.885, -4.722], [-6.154, 1.772, -4.725], [-1.54, -0.89, -4.722], [-3.073, 1.773, -4.722], [-4.61, 4.439, -4.725], [-6.152, -3.552, -2.836], [-1.538, 4.44, -2.836], [-4.614, -0.888, -2.836], [-6.152, 1.776, -2.836], [-1.538, -0.888, -2.836], [-3.076, 1.776, -2.836], [-4.614, 4.44, -2.836], [-4.614, -2.664, -2.205], [-6.152, 0.0, -2.205], [-3.076, 0.0, -2.205], [-4.614, 2.664, -2.205], [0.0, 0.0, -2.205], [-1.538, 2.664, -2.205], [-3.076, 5.327, -2.205], [-4.614, -2.664, -0.312], [-6.152, 0.0, -0.312], [-3.076, 0.0, -0.312], [-4.614, 2.664, -0.312], [0.0, 0.0, -0.312], [-1.538, 2.664, -0.312], [-3.076, 5.327, -0.312], [-6.152, -3.552, 0.312], [-1.538, 4.44, 0.312], [-4.614, -0.888, 0.312], [-6.152, 1.776, 0.312], [-1.538, -0.888, 0.312], [-3.076, 1.776, 0.312], [-4.614, 4.44, 0.312], [-6.152, -3.552, 2.199], [-1.538, 4.44, 2.199], [-4.614, -0.888, 2.199], [-6.152, 1.776, 2.199], [-1.538, -0.888, 2.199], [-3.076, 1.776, 2.199], [-4.614, 4.44, 2.199], [-1.538, 0.888, 2.83], [-3.076, 3.552, 2.83], [-6.152, -1.776, 2.83], [-1.538, 6.215, 2.83], [-3.076, -1.776, 2.83], [-4.614, 0.888, 2.83], [-6.152, 3.552, 2.83], [-1.536, 0.889, 4.729], [-3.076, 3.554, 4.731], [-6.151, -1.775, 4.733], [-1.537, 6.215, 4.728], [-3.075, -1.776, 4.73], [-4.612, 0.888, 4.73], [-6.153, 3.552, 4.732], [-6.152, -3.55, 5.352], [-1.537, 4.441, 5.349], [-4.613, -0.888, 5.349], [-6.151, 1.775, 5.343], [-1.536, -0.888, 5.341], [-3.074, 1.778, 5.342], [-4.616, 4.439, 5.347], [-6.152, 1.777, 7.236], [-1.535, -0.885, 7.236], [-3.072, 1.783, 7.236], [-4.617, 4.438, 7.25], [-4.61, -0.887, 7.253], [-1.538, 4.448, 7.254], [-6.157, -3.547, 7.26], [-3.067, 0.01, 7.852], [-3.081, 5.335, 7.856], [-4.614, 2.652, 7.861], [-7.687, 2.66, 7.861], [-6.146, 0.011, 7.866], [-4.614, -2.665, 7.868], [-1.547, 2.674, 7.874], [-3.064, 0.014, 9.747], [-4.612, 2.636, 9.756], [-1.541, 7.989, 9.768], [-3.088, 5.334, 9.775], [-6.133, 0.019, 9.785], [-1.555, 2.69, 9.803], [-4.611, -2.674, 9.812], [-4.602, 4.395, 10.352], [-4.586, -0.876, 10.354], [-1.528, 4.482, 10.362], [-6.174, -3.551, 10.363], [-1.548, -0.878, 10.39], [-6.153, 1.798, 10.461], [-3.083, 1.771, 10.464], [-1.55, -0.776, 12.706], [-6.345, 2.036, 12.83], [-3.055, 1.592, 12.841], [-1.481, 5.038, 12.887], [-4.455, 3.842, 12.877], [-4.252, -0.809, 12.884], [-6.456, -3.669, 12.9], [-5.913, -1.357, 15.992], [-2.854, 1.393, 15.794], [-6.624, 2.559, 15.801], [-3.591, 5.388, 15.934], [-2.071, 3.581, 17.264], [-5.116, 0.862, 17.25], [-1.269, -0.415, 17.218], [-4.35, -3.128, 17.233], [-1.285, 5.798, 18.615], [-4.375, 3.091, 18.623], [-0.511, 1.801, 18.607], [-3.558, -0.902, 18.605], [-5.903, -1.344, 21.162], [-2.811, 1.315, 21.164], [-6.631, 2.664, 21.17], [-3.585, 5.349, 21.172], [-2.059, 3.554, 22.521], [-5.116, 0.867, 22.526], [-1.257, -0.436, 22.531], [-4.35, -3.104, 22.544], [-1.272, 5.767, 23.893], [-4.35, 3.09, 23.91], [-0.517, 1.787, 23.913], [-3.565, -0.88, 23.916]]}, "structure_relaxed_in_r2scan": {"lattice_angstrom": [[-1.538, 7.991, 0.0], [-6.152, -5.327, 0.0], [1.729, 5.728, 41.612]], "species": ["Te", "Te", "Te", "Te", "Pd", "Pd", "Pd", "Pd", "Si", "Si", "Si", "Si", "Si", "Si", "Si", "C", "C", "C", "C", "C", "C", "C", "Si", "Si", "Si", "Si", "Si", "Si", "Si", "C", "C", "C", "C", "C", "C", "C", "Si", "Si", "Si", "Si", "Si", "Si", "Si", "C", "C", "C", "C", "C", "C", "C", "Si", "Si", "Si", "Si", "Si", "Si", "Si", "C", "C", "C", "C", "C", "C", "C", "Si", "Si", "Si", "Si", "Si", "Si", "Si", "C", "C", "C", "C", "C", "C", "C", "Si", "Si", "Si", "Si", "Si", "Si", "Si", "C", "C", "C", "C", "C", "C", "C", "Si", "Si", "Si", "Si", "Si", "Si", "Si", "C", "C", "C", "C", "C", "C", "C", "Si", "Si", "Si", "Si", "Si", "Si", "Si", "C", "C", "C", "C", "C", "C", "C", "Si", "Si", "Si", "Si", "Si", "Si", "Si", "C", "C", "C", "C", "C", "C", "C", "Si", "Si", "Si", "Si", "Si", "Si", "Si", "Pd", "Pd", "Pd", "Te", "Te", "Te", "Te", "Te", "Te", "Te", "Te", "Pd", "Pd", "Pd", "Pd", "Te", "Te", "Te", "Te", "Te", "Te", "Te", "Te", "Pd", "Pd", "Pd", "Pd", "Te", "Te", "Te", "Te"], "cartesian_positions_angstrom": [[-5.422, -0.702, -15.326], [-2.842, 6.33, -15.313], [-2.632, 2.376, -15.251], [-6.32, 3.746, -15.129], [-1.548, 4.444, -13.733], [-1.19, 0.666, -13.71], [-4.537, 1.22, -13.658], [-3.471, -1.944, -13.71], [-3.029, -0.028, -12.38], [-1.01, 2.618, -12.332], [-3.399, 4.894, -12.339], [-6.358, 0.462, -12.327], [-4.804, -2.953, -12.131], [-4.763, 2.947, -12.142], [-7.346, 2.64, -12.135], [-3.069, -0.006, -10.485], [-1.498, 2.647, -10.457], [-3.11, 5.296, -10.458], [-6.158, 0.036, -10.45], [-4.607, -2.685, -10.293], [-4.631, 2.662, -10.297], [-7.675, 2.671, -10.294], [-1.539, 4.436, -9.842], [-1.542, -0.91, -9.82], [-4.621, -0.878, -9.822], [-3.057, 1.773, -9.824], [-6.154, -3.554, -9.692], [-4.611, 4.436, -9.692], [-6.15, 1.768, -9.69], [-1.538, 4.437, -7.922], [-1.549, -0.899, -7.906], [-4.612, -0.875, -7.907], [-3.061, 1.767, -7.909], [-4.607, 4.438, -7.829], [-6.156, -3.55, -7.83], [-6.152, 1.767, -7.828], [-6.151, -1.763, -7.255], [-1.55, 6.205, -7.253], [-3.062, 3.542, -7.254], [-3.08, -1.769, -7.246], [-1.542, 0.876, -7.247], [-4.602, 0.886, -7.246], [-6.151, 3.549, -7.217], [-1.54, 0.882, -5.35], [-3.068, 3.545, -5.355], [-6.15, -1.768, -5.355], [-1.546, 6.21, -5.354], [-3.079, -1.773, -5.35], [-4.607, 0.888, -5.35], [-6.151, 3.551, -5.334], [-6.154, -3.55, -4.727], [-1.538, 4.438, -4.725], [-4.612, -0.886, -4.724], [-6.152, 1.771, -4.727], [-1.541, -0.89, -4.724], [-3.073, 1.773, -4.724], [-4.609, 4.439, -4.727], [-6.152, -3.552, -2.836], [-1.538, 4.44, -2.836], [-4.614, -0.888, -2.836], [-6.152, 1.776, -2.836], [-1.538, -0.888, -2.836], [-3.076, 1.776, -2.836], [-4.614, 4.44, -2.836], [-4.614, -2.664, -2.205], [-6.152, 0.0, -2.205], [-3.076, 0.0, -2.205], [-4.614, 2.664, -2.205], [0.0, 0.0, -2.205], [-1.538, 2.664, -2.205], [-3.076, 5.327, -2.205], [-4.614, -2.664, -0.312], [-6.152, 0.0, -0.312], [-3.076, 0.0, -0.312], [-4.614, 2.664, -0.312], [0.0, 0.0, -0.312], [-1.538, 2.664, -0.312], [-3.076, 5.327, -0.312], [-6.152, -3.552, 0.312], [-1.538, 4.44, 0.312], [-4.614, -0.888, 0.312], [-6.152, 1.776, 0.312], [-1.538, -0.888, 0.312], [-3.076, 1.776, 0.312], [-4.614, 4.44, 0.312], [-6.152, -3.552, 2.199], [-1.538, 4.44, 2.199], [-4.614, -0.888, 2.199], [-6.152, 1.776, 2.199], [-1.538, -0.888, 2.199], [-3.076, 1.776, 2.199], [-4.614, 4.44, 2.199], [-1.538, 0.888, 2.83], [-3.076, 3.552, 2.83], [-6.152, -1.776, 2.83], [-1.538, 6.215, 2.83], [-3.076, -1.776, 2.83], [-4.614, 0.888, 2.83], [-6.152, 3.552, 2.83], [-1.537, 0.889, 4.725], [-3.076, 3.556, 4.727], [-6.153, -1.774, 4.729], [-1.538, 6.217, 4.724], [-3.077, -1.775, 4.727], [-4.614, 0.889, 4.728], [-6.153, 3.554, 4.728], [-6.153, -3.549, 5.353], [-1.538, 4.444, 5.352], [-4.614, -0.888, 5.351], [-6.153, 1.777, 5.348], [-1.537, -0.887, 5.345], [-3.074, 1.779, 5.346], [-4.615, 4.441, 5.35], [-6.154, 1.778, 7.236], [-1.535, -0.886, 7.233], [-3.073, 1.781, 7.232], [-4.616, 4.438, 7.244], [-4.612, -0.888, 7.247], [-1.538, 4.449, 7.251], [-6.157, -3.547, 7.252], [-3.067, 0.009, 7.858], [-3.082, 5.336, 7.866], [-4.614, 2.652, 7.869], [-7.69, 2.662, 7.873], [-6.144, 0.012, 7.877], [-4.614, -2.668, 7.873], [-1.548, 2.674, 7.881], [-3.064, 0.012, 9.742], [-4.612, 2.638, 9.75], [-1.546, 7.993, 9.774], [-3.082, 5.338, 9.776], [-6.132, 0.02, 9.788], [-1.553, 2.688, 9.797], [-4.608, -2.678, 9.801], [-4.594, 4.392, 10.359], [-4.582, -0.88, 10.354], [-1.527, 4.478, 10.367], [-6.176, -3.55, 10.371], [-1.553, -0.874, 10.417], [-6.154, 1.806, 10.479], [-3.084, 1.767, 10.472], [-1.534, -0.762, 12.734], [-6.374, 2.041, 12.844], [-3.053, 1.579, 12.841], [-1.475, 5.026, 12.885], [-4.464, 3.833, 12.867], [-4.215, -0.86, 12.859], [-6.476, -3.618, 12.906], [-5.901, -1.389, 16.0], [-2.875, 1.381, 15.756], [-6.624, 2.546, 15.781], [-3.596, 5.387, 15.94], [-2.072, 3.569, 17.254], [-5.124, 0.85, 17.243], [-1.269, -0.411, 17.2], [-4.34, -3.136, 17.257], [-1.283, 5.793, 18.593], [-4.363, 3.078, 18.619], [-0.514, 1.79, 18.587], [-3.549, -0.877, 18.608], [-5.919, -1.335, 21.105], [-2.793, 1.278, 21.12], [-6.631, 2.643, 21.166], [-3.597, 5.306, 21.123], [-2.047, 3.547, 22.491], [-5.1, 0.85, 22.492], [-1.257, -0.472, 22.499], [-4.349, -3.111, 22.482], [-1.251, 5.772, 23.864], [-4.32, 3.069, 23.871], [-0.491, 1.79, 23.858], [-3.548, -0.909, 23.867]]}}, {"contact_face": "(10-10)", "contact_strains_percent": [1.8, 0.8], "area_angstrom2": 65.5, "formula": "C72Pd19Si80Te24", "electron_barrier_eV": 1.34, "hole_barrier_eV": 1.8, "interface_energy_J_per_m2": 1.39, "rough_electron_barrier_at_the_opposite_face_eV": 1.27, "k_mesh": [6, 2, 1], "largest_force_eV_per_angstrom": 0.118, "relaxation_settled": true, "thickest_mixed_layer_angstrom": 0.0, "contact_atoms": 43, "contact_atoms_over_3.6_angstrom_from_the_semiconductors": 27, "structure_from_the_learned_potential": {"lattice_angstrom": [[0.0, 5.327, 0.0], [-12.303, 0.0, 0.0], [-3.081, 0.89, 40.933]], "species": ["Te", "Te", "Te", "Te", "Te", "Te", "Pd", "Pd", "Pd", "Pd", "Pd", "Si", "Si", "Si", "Si", "Si", "Si", "Si", "Si", "C", "C", "C", "C", "C", "C", "C", "C", "Si", "Si", "Si", "Si", "Si", "Si", "Si", "Si", "C", "C", "C", "C", "C", "C", "C", "C", "Si", "Si", "Si", "Si", "Si", "Si", "Si", "Si", "C", "C", "C", "C", "C", "C", "C", "C", "Si", "Si", "Si", "Si", "Si", "Si", "Si", "Si", "C", "C", "C", "C", "C", "C", "C", "C", "Si", "Si", "Si", "Si", "Si", "Si", "Si", "Si", "C", "C", "C", "C", "C", "C", "C", "C", "Si", "Si", "Si", "Si", "Si", "Si", "Si", "Si", "C", "C", "C", "C", "C", "C", "C", "C", "Si", "Si", "Si", "Si", "Si", "Si", "Si", "Si", "C", "C", "C", "C", "C", "C", "C", "C", "Si", "Si", "Si", "Si", "Si", "Si", "Si", "Si", "C", "C", "C", "C", "C", "C", "C", "C", "Si", "Si", "Si", "Si", "Si", "Si", "Si", "Si", "C", "C", "C", "C", "C", "C", "C", "C", "Si", "Si", "Si", "Si", "Si", "Si", "Si", "Si", "Pd", "Pd", "Pd", "Pd", "Te", "Pd", "Te", "Te", "Te", "Te", "Te", "Pd", "Pd", "Pd", "Te", "Te", "Te", "Te", "Te", "Te", "Pd", "Pd", "Pd", "Te", "Te", "Te", "Te", "Te", "Te", "Pd", "Pd", "Pd"], "cartesian_positions_angstrom": [[-3.071, 0.619, -16.45], [-11.298, 0.338, -16.337], [-7.252, 0.347, -16.278], [-1.289, 2.921, -15.476], [-9.24, 2.793, -15.378], [-5.407, 3.047, -15.199], [-11.694, 1.731, -13.813], [-7.47, 4.309, -13.747], [-10.574, 4.468, -13.696], [-1.981, 0.862, -13.663], [-3.242, 3.477, -13.618], [-0.187, 5.092, -12.379], [-1.302, 2.829, -12.336], [-9.047, 0.284, -12.31], [-6.18, 0.313, -12.25], [-10.301, 2.613, -12.217], [-3.549, 0.031, -12.225], [-4.657, 2.284, -12.22], [-7.712, 2.485, -12.179], [-0.017, 5.317, -10.468], [-1.525, 2.644, -10.442], [-9.205, 0.029, -10.417], [-10.72, 2.662, -10.389], [-3.127, 5.3, -10.39], [-6.18, 0.026, -10.367], [-4.635, 2.64, -10.367], [-7.672, 2.675, -10.312], [-10.763, 4.455, -9.819], [-12.286, 1.762, -9.822], [-1.554, 4.426, -9.806], [-3.069, 1.758, -9.786], [-7.696, 4.454, -9.747], [-4.651, 4.426, -9.758], [-9.205, 1.78, -9.705], [-6.156, 1.777, -9.691], [-10.766, 4.445, -7.914], [-12.298, 1.768, -7.917], [-1.543, 4.434, -7.91], [-3.069, 1.772, -7.893], [-7.694, 4.446, -7.862], [-4.626, 4.431, -7.872], [-9.225, 1.773, -7.842], [-6.15, 1.774, -7.829], [-12.303, 3.548, -7.274], [-1.531, 0.882, -7.264], [-3.076, 3.547, -7.253], [-10.771, 0.884, -7.247], [-9.235, 3.558, -7.238], [-4.605, 0.882, -7.233], [-6.157, 3.554, -7.219], [-7.689, 0.886, -7.21], [-12.303, 3.549, -5.37], [-1.535, 0.885, -5.364], [-9.232, 3.555, -5.348], [-10.769, 0.886, -5.354], [-6.153, 3.554, -5.336], [-7.69, 0.888, -5.331], [-3.074, 3.55, -5.357], [-4.608, 0.886, -5.345], [-10.771, 4.439, -4.725], [-12.305, 1.776, -4.729], [-7.693, 4.439, -4.716], [-9.232, 1.776, -4.722], [-4.61, 4.438, -4.721], [-6.148, 1.775, -4.718], [-1.536, 4.438, -4.731], [-3.07, 1.774, -4.726], [-10.765, 4.44, -2.836], [-12.303, 1.776, -2.836], [-7.69, 4.44, -2.836], [-9.227, 1.776, -2.836], [-4.614, 4.44, -2.836], [-6.152, 1.776, -2.836], [-1.538, 4.44, -2.836], [-3.076, 1.776, -2.836], [-9.227, 5.327, -2.205], [-10.765, 2.664, -2.205], [-6.152, 5.327, -2.205], [-7.69, 2.664, -2.205], [-3.076, 5.327, -2.205], [-4.614, 2.664, -2.205], [0.0, 0.0, -2.205], [-1.538, 2.664, -2.205], [-9.227, 5.327, -0.312], [-10.765, 2.664, -0.312], [-6.152, 5.327, -0.312], [-7.69, 2.664, -0.312], [-3.076, 5.327, -0.312], [-4.614, 2.664, -0.312], [0.0, 0.0, -0.312], [-1.538, 2.664, -0.312], [-10.765, 4.44, 0.312], [-12.303, 1.776, 0.312], [-7.69, 4.44, 0.312], [-9.227, 1.776, 0.312], [-4.614, 4.44, 0.312], [-6.152, 1.776, 0.312], [-1.538, 4.44, 0.312], [-3.076, 1.776, 0.312], [-10.765, 4.44, 2.199], [-12.303, 1.776, 2.199], [-7.69, 4.44, 2.199], [-9.227, 1.776, 2.199], [-4.614, 4.44, 2.199], [-6.152, 1.776, 2.199], [-1.538, 4.44, 2.199], [-3.076, 1.776, 2.199], [-12.303, 3.552, 2.83], [-1.538, 0.888, 2.83], [-9.227, 3.552, 2.83], [-10.765, 0.888, 2.83], [-6.152, 3.552, 2.83], [-7.69, 0.888, 2.83], [-3.076, 3.552, 2.83], [-4.614, 0.888, 2.83], [-12.303, 3.553, 4.727], [-1.537, 0.89, 4.73], [-9.225, 3.554, 4.727], [-10.765, 0.89, 4.729], [-6.15, 3.553, 4.728], [-7.689, 0.89, 4.727], [-3.076, 3.553, 4.729], [-4.612, 0.89, 4.728], [-10.764, 4.44, 5.345], [-12.303, 1.779, 5.351], [-7.686, 4.442, 5.348], [-9.227, 1.779, 5.349], [-4.615, 4.443, 5.351], [-6.151, 1.776, 5.349], [-1.538, 4.44, 5.346], [-3.076, 1.777, 5.352], [-7.683, 4.447, 7.239], [-9.227, 1.781, 7.245], [-10.763, 4.438, 7.235], [-6.152, 1.777, 7.242], [-4.616, 4.446, 7.244], [-12.303, 1.78, 7.251], [-1.538, 4.436, 7.238], [-3.078, 1.775, 7.248], [-7.684, 2.675, 7.86], [-10.763, 2.671, 7.873], [-9.225, -0.003, 7.858], [-12.302, -0.005, 7.859], [-4.62, 2.672, 7.863], [-1.543, 2.667, 7.871], [-6.15, 0.006, 7.886], [-3.074, -0.008, 7.87], [-9.224, -0.003, 9.749], [-7.685, 2.679, 9.759], [-12.298, 5.323, 9.744], [-10.762, 2.672, 9.803], [-4.623, 2.675, 9.759], [-1.551, 2.664, 9.794], [-6.149, 0.012, 9.805], [-3.069, 5.313, 9.772], [-9.205, 1.768, 10.332], [-12.308, 1.761, 10.356], [-3.105, 1.763, 10.34], [-7.696, 4.447, 10.441], [-10.763, 4.466, 10.443], [-6.154, 1.798, 10.422], [-1.517, 4.448, 10.448], [-4.607, 4.44, 10.449], [-7.678, 4.418, 12.765], [-10.736, 4.584, 12.765], [-6.193, 1.997, 12.742], [-1.39, 4.428, 12.77], [-8.83, 1.521, 12.867], [-4.671, 4.398, 12.776], [-3.578, 1.525, 12.87], [-0.076, 1.644, 12.892], [-2.034, 3.861, 15.386], [-6.191, 3.747, 15.14], [-10.33, 3.861, 15.391], [-8.211, 5.124, 16.35], [-0.032, 5.177, 16.505], [-4.157, 5.151, 16.299], [-6.182, 1.25, 17.32], [-10.222, 1.196, 17.415], [-2.146, 1.235, 17.362], [-8.231, 3.837, 18.786], [-0.051, 3.783, 18.855], [-4.172, 3.843, 18.763], [-10.285, 5.211, 19.857], [-2.113, 5.252, 19.811], [-6.203, 5.281, 19.798], [-8.244, 1.308, 20.989], [-0.029, 1.307, 20.981], [-4.15, 1.39, 20.864], [-10.321, 3.823, 22.224], [-2.148, 3.926, 22.198], [-6.257, 3.936, 22.217], [-0.038, 5.215, 23.36], [-4.189, 5.362, 23.276], [-8.29, 5.282, 23.4]]}, "structure_relaxed_in_r2scan": {"lattice_angstrom": [[0.0, 5.327, 0.0], [-12.303, 0.0, 0.0], [-3.049, 0.763, 41.012]], "species": ["Te", "Te", "Te", "Te", "Te", "Te", "Pd", "Pd", "Pd", "Pd", "Pd", "Si", "Si", "Si", "Si", "Si", "Si", "Si", "Si", "C", "C", "C", "C", "C", "C", "C", "C", "Si", "Si", "Si", "Si", "Si", "Si", "Si", "Si", "C", "C", "C", "C", "C", "C", "C", "C", "Si", "Si", "Si", "Si", "Si", "Si", "Si", "Si", "C", "C", "C", "C", "C", "C", "C", "C", "Si", "Si", "Si", "Si", "Si", "Si", "Si", "Si", "C", "C", "C", "C", "C", "C", "C", "C", "Si", "Si", "Si", "Si", "Si", "Si", "Si", "Si", "C", "C", "C", "C", "C", "C", "C", "C", "Si", "Si", "Si", "Si", "Si", "Si", "Si", "Si", "C", "C", "C", "C", "C", "C", "C", "C", "Si", "Si", "Si", "Si", "Si", "Si", "Si", "Si", "C", "C", "C", "C", "C", "C", "C", "C", "Si", "Si", "Si", "Si", "Si", "Si", "Si", "Si", "C", "C", "C", "C", "C", "C", "C", "C", "Si", "Si", "Si", "Si", "Si", "Si", "Si", "Si", "C", "C", "C", "C", "C", "C", "C", "C", "Si", "Si", "Si", "Si", "Si", "Si", "Si", "Si", "Pd", "Pd", "Pd", "Pd", "Te", "Pd", "Te", "Te", "Te", "Te", "Te", "Pd", "Pd", "Pd", "Te", "Te", "Te", "Te", "Te", "Te", "Pd", "Pd", "Pd", "Te", "Te", "Te", "Te", "Te", "Te", "Pd", "Pd", "Pd"], "cartesian_positions_angstrom": [[-3.069, 0.637, -16.421], [-11.284, 0.367, -16.375], [-7.266, 0.375, -16.23], [-1.304, 2.917, -15.489], [-9.284, 2.837, -15.425], [-5.418, 3.073, -15.259], [-11.629, 1.736, -13.815], [-7.493, 4.259, -13.763], [-10.604, 4.464, -13.687], [-1.907, 0.943, -13.608], [-3.266, 3.514, -13.633], [-0.211, 5.098, -12.357], [-1.322, 2.901, -12.317], [-9.041, 0.284, -12.324], [-6.209, 0.31, -12.274], [-10.312, 2.65, -12.197], [-3.488, 0.038, -12.209], [-4.598, 2.24, -12.238], [-7.717, 2.461, -12.193], [-0.016, 5.325, -10.457], [-1.528, 2.652, -10.432], [-9.208, 0.036, -10.424], [-10.722, 2.67, -10.375], [-3.113, 5.297, -10.367], [-6.174, 0.023, -10.378], [-4.624, 2.632, -10.376], [-7.674, 2.673, -10.32], [-10.763, 4.464, -9.816], [-12.29, 1.767, -9.818], [-1.547, 4.427, -9.786], [-3.067, 1.755, -9.776], [-7.692, 4.456, -9.765], [-4.645, 4.42, -9.766], [-9.203, 1.783, -9.707], [-6.15, 1.775, -9.707], [-10.765, 4.446, -7.907], [-12.296, 1.772, -7.909], [-1.542, 4.439, -7.89], [-3.069, 1.772, -7.882], [-7.693, 4.45, -7.87], [-4.626, 4.432, -7.875], [-9.224, 1.774, -7.842], [-6.15, 1.775, -7.838], [-12.303, 3.549, -7.268], [-1.53, 0.888, -7.256], [-3.079, 3.547, -7.25], [-10.77, 0.885, -7.247], [-9.23, 3.561, -7.245], [-4.609, 0.883, -7.237], [-6.157, 3.555, -7.228], [-7.687, 0.888, -7.216], [-12.303, 3.549, -5.363], [-1.534, 0.886, -5.356], [-9.23, 3.557, -5.351], [-10.767, 0.884, -5.351], [-6.154, 3.556, -5.34], [-7.691, 0.889, -5.332], [-3.076, 3.55, -5.353], [-4.61, 0.888, -5.345], [-10.769, 4.438, -4.726], [-12.302, 1.774, -4.728], [-7.692, 4.441, -4.717], [-9.232, 1.779, -4.723], [-4.612, 4.44, -4.722], [-6.15, 1.778, -4.72], [-1.537, 4.437, -4.73], [-3.072, 1.774, -4.726], [-10.765, 4.44, -2.836], [-12.303, 1.776, -2.836], [-7.69, 4.44, -2.836], [-9.227, 1.776, -2.836], [-4.614, 4.44, -2.836], [-6.152, 1.776, -2.836], [-1.538, 4.44, -2.836], [-3.076, 1.776, -2.836], [-9.227, 5.327, -2.205], [-10.765, 2.664, -2.205], [-6.152, 5.327, -2.205], [-7.69, 2.664, -2.205], [-3.076, 5.327, -2.205], [-4.614, 2.664, -2.205], [0.0, 0.0, -2.205], [-1.538, 2.664, -2.205], [-9.227, 5.327, -0.312], [-10.765, 2.664, -0.312], [-6.152, 5.327, -0.312], [-7.69, 2.664, -0.312], [-3.076, 5.327, -0.312], [-4.614, 2.664, -0.312], [0.0, 0.0, -0.312], [-1.538, 2.664, -0.312], [-10.765, 4.44, 0.312], [-12.303, 1.776, 0.312], [-7.69, 4.44, 0.312], [-9.227, 1.776, 0.312], [-4.614, 4.44, 0.312], [-6.152, 1.776, 0.312], [-1.538, 4.44, 0.312], [-3.076, 1.776, 0.312], [-10.765, 4.44, 2.199], [-12.303, 1.776, 2.199], [-7.69, 4.44, 2.199], [-9.227, 1.776, 2.199], [-4.614, 4.44, 2.199], [-6.152, 1.776, 2.199], [-1.538, 4.44, 2.199], [-3.076, 1.776, 2.199], [-12.303, 3.552, 2.83], [-1.538, 0.888, 2.83], [-9.227, 3.552, 2.83], [-10.765, 0.888, 2.83], [-6.152, 3.552, 2.83], [-7.69, 0.888, 2.83], [-3.076, 3.552, 2.83], [-4.614, 0.888, 2.83], [-12.304, 3.552, 4.725], [-1.538, 0.89, 4.729], [-9.224, 3.549, 4.723], [-10.764, 0.887, 4.729], [-6.152, 3.548, 4.722], [-7.691, 0.888, 4.724], [-3.077, 3.551, 4.723], [-4.611, 0.888, 4.724], [-10.762, 4.434, 5.345], [-12.302, 1.777, 5.35], [-7.686, 4.44, 5.344], [-9.227, 1.777, 5.352], [-4.617, 4.44, 5.342], [-6.151, 1.772, 5.345], [-1.541, 4.437, 5.346], [-3.076, 1.779, 5.352], [-7.684, 4.445, 7.23], [-9.229, 1.778, 7.244], [-10.762, 4.432, 7.233], [-6.152, 1.772, 7.231], [-4.62, 4.444, 7.228], [-12.302, 1.768, 7.244], [-1.542, 4.43, 7.235], [-3.077, 1.776, 7.244], [-7.68, 2.673, 7.856], [-10.769, 2.661, 7.878], [-9.223, -0.004, 7.857], [-12.304, -0.018, 7.86], [-4.624, 2.673, 7.856], [-1.534, 2.657, 7.875], [-6.151, 0.003, 7.882], [-3.081, -0.007, 7.858], [-9.224, -0.0, 9.743], [-7.682, 2.68, 9.743], [-12.304, 5.281, 9.732], [-10.773, 2.648, 9.816], [-4.621, 2.682, 9.743], [-1.53, 2.649, 9.806], [-6.153, 0.007, 9.802], [-3.08, 5.329, 9.748], [-9.2, 1.769, 10.321], [-12.306, 1.7, 10.382], [-3.102, 1.774, 10.318], [-7.704, 4.446, 10.439], [-10.753, 4.449, 10.442], [-6.151, 1.795, 10.422], [-1.551, 4.446, 10.441], [-4.603, 4.449, 10.438], [-7.64, 4.511, 12.775], [-10.463, 4.411, 12.757], [-6.141, 2.029, 12.76], [-1.837, 4.385, 12.757], [-8.752, 1.785, 12.843], [-4.659, 4.551, 12.773], [-3.52, 1.872, 12.841], [-0.008, 0.908, 12.886], [-1.977, 3.92, 15.433], [-6.153, 3.859, 15.076], [-10.336, 3.886, 15.432], [-8.19, 5.067, 16.435], [0.006, 5.199, 16.613], [-4.121, 5.113, 16.402], [-6.156, 1.118, 17.473], [-10.175, 1.168, 17.544], [-2.113, 1.185, 17.506], [-8.22, 3.756, 18.87], [-0.039, 3.737, 18.933], [-4.16, 3.758, 18.855], [-10.258, 5.158, 19.928], [-2.1, 5.191, 19.903], [-6.187, 5.213, 19.907], [-8.227, 1.272, 21.04], [0.005, 1.279, 21.025], [-4.118, 1.373, 20.929], [-10.314, 3.794, 22.26], [-2.144, 3.863, 22.258], [-6.225, 3.962, 22.289], [-0.009, 5.167, 23.405], [-4.149, 5.307, 23.372], [-8.276, 5.245, 23.461]]}}], "notes_on_the_results": {"notes": ["the search could add or remove atoms at the chemical potentials given, as if from a reservoir, and the interface energy includes what that gained; had the two crystals been their only source, with pure elements left over, the same cells would give 1.90 J/m², or less if those elements reacted in turn"]}, "run_times": ["structure search with the learned potential PET-MAD, 2 runs (172 to 195 atoms): 771 to 814 s each on 16 vCPUs (AMD EPYC).", "r²SCAN relaxation in our DFT code, 2 runs (172 to 195 atoms): 241 to 774 s each on 16 vCPUs (AMD EPYC).", "r²SCAN single point in our DFT code (172 atoms): 725 s on 16 vCPUs (Intel Xeon).", "r²SCAN single point in our DFT code (195 atoms): 226 s on 16 vCPUs (AMD EPYC)."]}